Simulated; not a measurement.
{"formula": "Ca3Al2N4", "space_group": "Pnna", "property": "lattice thermal conductivity", "of": {"temperature_K": 300}, "method": {"name": "the phonons' Boltzmann equation with three-phonon, four-phonon and isotope scattering, and wave-like tunnelling between branches, on forces from r²SCAN", "program": "The DFT code, phono3py 4.13 and FourPhonon 1.3, with our own scripts for the force constants", "known_error": "In our test of r²SCAN near 300 K on 44 crystals that are bonded in three dimensions, it lay typically 13% above single crystals' measured values and 50% above polycrystals', and one in ten was off by a factor of 2."}, "notes": ["The crystal is taken as perfectly ordered, and any mixing of its elements on one kind of site, as in a solid solution, would usually lower the conductivity, and greatly if their masses differ widely.", "The conductivity is a mean over directions, for the perfect lattice as it is at 0 K, whether or not that survives to this temperature.", "The force constants were fitted to the forces in 40 randomly displaced supercells, with Born charges found by perturbation theory with r²SCAN.", "The strongest bonds set the cubic forces' share, which says little of a loosely held atom.", "The carriers' medians are weighted by the heat that each mode carries, and that of the free path needn't be the product of the other two. These medians follow whichever modes still carry the heat, so more scattering can raise them.", "Branches are counted from the lowest at each wavevector.", "The phonons' mesh has 175 wavevectors, and a listed mode's share of the heat is that of all its equivalent wavevectors together. The modes nearest Γ also stand for the longer waves that the mesh misses, so their shares, and those of the lowest frequencies, depend on the mesh.", "Tunnelling between branches is in the conductivity, and is left out of the shares of the heat and of the medians.", "An element's sites are numbered in the order in which the structure lists them.", "Wavevectors q are in the reciprocal axes of the conventional cell.", "The remaining notes are on the crystal's structure and ground state.", "The gap in r²SCAN is typically 20 to 30% too narrow, by our tests."], "structure": {"cell": {"a": 5.637, "b": 9.724, "c": 9.019}, "sites": [["Ca", "4c", 0.25, 0, 0.0969], ["Ca", "8e", 0.1173, 0.1548, 0.4148], ["Al", "4c", 0.25, 0, 0.7703], ["Al", "4d", 0.6661, 0.25, 0.25], ["N", "8e", 0.0086, 0.0963, 0.6663], ["N", "8e", 0.1194, 0.6466, 0.6231]], "relaxed_in": "r²SCAN", "starting_structure": "a calculated one from the Open Quantum Materials Database"}, "values": {"conductivity_W_per_m_K": 4.3, "conductivity_by_axis_W_per_m_K": {"a": 4.1, "b": 5.2, "c": 3.5}, "isotopically_pure_conductivity_W_per_m_K": 4.3, "conductivity_in_100_nm_grains_W_per_m_K": 3.5, "conductivity_by_axis_within_one_100_nm_grain_W_per_m_K": {"a": 3.2, "b": 4.6, "c": 2.7}, "frequency_below_which_heat_is_carried_in_100_nm_grains_cm-1": {"50%": 105, "90%": 457}, "percent_of_heat_by_the_lowest_three_branches_in_100_nm_grains": 32, "lattice_thermal_diffusivity_mm2_per_s": 1.9, "isochoric_heat_capacity_MJ_per_m3_K": 2.25, "heat_carriers": {"median_free_path_nm": 14, "median_speed_km_per_s": 3.9, "median_lifetime_ps": 3.7, "percent_of_heat_capacity_that_carries_half_the_heat": 0.88}, "frequency_below_which_heat_is_carried_cm-1": {"50%": 85, "90%": 376}, "percent_of_heat_by_frequency_cm-1": {"0 to 50": 17, "50 to 100": 41, "100 to 150": 12, "150 to 200": 6, "200 to 250": 4, "250 to 300": 4, "300 to 350": 4, "350 to 400": 2, "400 to 450": 1, "450 to 500": 4, "over 500": 4}, "percent_of_heat_by_branch": {"1": 15, "2": 17, "3": 5, "4": 16, "5": 6, "6": 2, "7 to 108": 39}, "modes_that_carry_the_most_heat": [{"branch": 4, "at": "q = (1/7, 0, 0)", "equivalent_wavevectors": 2, "frequency_cm-1": 72, "speed_km_per_s": 8.3, "lifetime_ps": 12, "percent_of_heat": 4.9}, {"branch": 5, "at": "q = (1/7, 0, 1/5)", "equivalent_wavevectors": 4, "frequency_cm-1": 89, "speed_km_per_s": 7.5, "lifetime_ps": 7.7, "percent_of_heat": 3.9}, {"branch": 4, "at": "q = (0, 0, 1/5)", "equivalent_wavevectors": 2, "frequency_cm-1": 55, "speed_km_per_s": 7.3, "lifetime_ps": 14, "percent_of_heat": 3.8}, {"branch": 2, "at": "q = (0, 0, 1/5)", "equivalent_wavevectors": 2, "frequency_cm-1": 33, "speed_km_per_s": 4.4, "lifetime_ps": 35, "percent_of_heat": 3.3}, {"branch": 4, "at": "q = (1/7, 1/5, 0)", "equivalent_wavevectors": 4, "frequency_cm-1": 83, "speed_km_per_s": 6.8, "lifetime_ps": 6.3, "percent_of_heat": 2.6}, {"branch": 2, "at": "q = (0, 1/5, 1/5)", "equivalent_wavevectors": 4, "frequency_cm-1": 49, "speed_km_per_s": 4.7, "lifetime_ps": 12, "percent_of_heat": 2.3}, {"branch": 1, "at": "q = (0, 1/5, 1/5)", "equivalent_wavevectors": 4, "frequency_cm-1": 43, "speed_km_per_s": 4.1, "lifetime_ps": 15, "percent_of_heat": 2.1}, {"branch": 2, "at": "q = (1/7, 0, 1/5)", "equivalent_wavevectors": 4, "frequency_cm-1": 51, "speed_km_per_s": 4.5, "lifetime_ps": 11, "percent_of_heat": 2.1}], "heat_capacity_weighted_anharmonic_linewidth_percent_of_frequency": 2.0, "cubic_forces_at_classical_thermal_displacements_percent_of_harmonic": 14, "four_phonon_percent_of_heat_carrying_phonons_scattering": 6, "tunnelling_percent_of_conductivity": 18}, "ground_state": {"method": "r²SCAN", "program": "dft", "energy_above_hull_meV_per_atom": 9, "magnetic_order": "none"}, "notes_on_the_results": {"notes": ["The conductivity would be 6% higher without four-phonon scattering, and unchanged in the relaxation-time approximation.", "Our own correction for the longest sound waves, which phono3py's mesh samples poorly, gives 13% of the conductivity.", "The grains' walls are taken to scatter every phonon. The conductivity in grains includes 0.79 W/(m K) of tunnelling, which was calculated again with the walls' scattering added to the modes' widths. The values by axis within one grain include tunnelling.", "Tunnelling isn't calculated again for the mean values without four-phonon scattering and with one isotope of each element, but is held at 0.79 W/(m K).", "By the fitted force constants, the lowest optical mode at Γ is 46 cm⁻¹, with 76% of its kinetic energy on Ca (61% on Ca2 and 16% on Ca1), 12% on N and 12% on Al; and the lowest mode of the waves that double the cell, at q = (0, 0, 1/2), is 49 cm⁻¹, moving the atoms mostly along b, with 70% of its kinetic energy on Ca (47% on Ca2 and 23% on Ca1), 15% on Al and 15% on N. A mode can be low because its atoms are heavy, so these shares needn't show which atom is held most loosely.", "A separate calculation of its harmonic spectrum, by frozen waves, found no imaginary mode at its own wavevectors.", "The remaining notes are on the crystal's structure and ground state.", "The crystal lies 9 meV per atom above another structure of this formula, a measured one (COD 4321678) in space group P2_12_12_1."]}, "run_times": {"this_property": ["Drawing of randomly displaced supercells: 3 s on 4 vCPUs (Intel Xeon).", "r²SCAN single point, 44 runs: from 9 s (108 atoms, 4 k-points) to 69 s (144 atoms, 4 k-points) on 16 vCPUs, summing to 17 min.", "r²SCAN DFPT permittivity and Born charges with their ground state (36 atoms, 24 k-points, further k-points of its own for the field's response): 18 s on 16 vCPUs (AMD EPYC).", "phono3py and FourPhonon, phonon Boltzmann transport with three-phonon scattering and randomly sampled four-phonon processes, after a fit of force constants to given forces (36 atoms, 175 three-phonon q-points): 5.7 min on 16 vCPUs (Intel Xeon).", "Together these used 6.2 vCPU-hours."]}}